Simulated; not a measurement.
{"formula": "Cu3Al", "space_group": "Pmmn", "property": "dilute substitutional solute", "of": {"solute": "Pd"}, "method": {"name": "r²SCAN supercell, relaxed in a fixed cell and corrected for its strain", "program": "dft", "known_error": "In pure non-magnetic metals, plain r²SCAN missed 22 measured heats of solution by 0.13 eV on average and up to 0.5, 32 changes of volume by 0.6 Å³ and up to 3.8, with transition metals' the worst, and 18 bindings with a vacancy by 0.07 eV and up to 0.2, and all three heats at saturation were 0.3 to 0.7 eV too high; no compound was checked."}, "notes": ["One atom of Pd took the place of one of Cu or Al in a supercell of 64 atoms that repeats every 9.8 Å, and the atoms were relaxed in the fixed cell. Each of three unlike sites was calculated.", "An element's sites are numbered in the order in which the structure lists them."], "values": {"replaces": "Cu", "site": ["Cu", "4e", 0.25, 0.0009, 0.6627], "heat_of_solution_from_its_element_eV": -0.85, "chemical_potential_of_the_replaced_atom_for_that_heat_from_its_element_eV": -0.07, "heat_of_solution_at_saturation_eV": 0.35, "change_of_volume_Å3_per_solute_atom": 3.8}, "structure": {"origin_choice": 2, "cell": {"a": 4.189, "b": 5.119, "c": 4.492}, "sites": [["Cu", "2a", 0.25, 0.25, 0.1661], ["Cu", "4e", 0.25, 0.0009, 0.6627], ["Al", "2b", 0.25, 0.75, 0.1632]], "relaxed_in": "r²SCAN", "starting_structure": "a calculated one from the Materials Project"}, "ground_state": {"method": "r²SCAN", "program": "dft", "energy_above_hull_meV_per_atom": 0, "magnetic_order": "none"}, "notes_on_the_results": {"notes": ["Its heat of solution on Cu2 is −0.85 eV, counted from fcc Pd (space group Fm-3m, ferromagnetic in r²SCAN, unlike the real metal; the moments lower that metal by about 10 meV per Pd atom), so dissolving it gives off heat. That is for the growth of the host that favours the solute most, with a chemical potential, counted from the element at 0 K, of −0.07 eV for Cu, in equilibrium with solid Cu₉Al₄ from the Materials Project. The heat would be −0.85 eV on Cu1 and −0.20 eV on Al, in the growth that favours each. So those differences needn't be site preferences. The Pd prefers the site of Cu2 to that of Al by 0.75 eV where the host is grown poorest in Cu, and the site of Cu2 to that of Al by 0.62 eV where it is poorest in Al. At saturation the heat on Cu2 is 0.35 eV, with chemical potentials, counted from the elements at 0 K, of −1.17 eV for Pd and −0.04 eV for Cu, in equilibrium with solid Cu₁₀Al₃ (structure by analogy) and solid PdAl from the Materials Project. That heat depends on how stable solid Cu₁₀Al₃ really is, for which only a predicted structure was used. The higher the heat at saturation, the less dissolves.", "With the Pd on Cu2, relaxing moves the nearest atoms: 8 Cu by 0.06 Å outwards on average; 4 Al by under 0.01 Å on average. The Pd ends 0.03 Å off the site, and as nearest neighbours has 4 Al at 2.57 to 2.59 Å and 8 Cu at 2.61 to 2.65 Å. By the cell's stress and the host's bulk modulus, each atom of Pd would swell the crystal by 3.8 Å³, or 31% of a mean atom's volume. The Pd has next to no moment.", "On Cu1 the Pd would change the volume by +3.7 Å³, and has 4 Al at 2.56 Å and 8 Cu at 2.64 Å. On Al it would change the volume by +1.5 Å³, and has 12 Cu at 2.58 to 2.61 Å.", "No site between the atoms was calculated. Each cell was relaxed again after the Pd had been pushed 0.3 Å off its place, so that no symmetry could hold it. That gained no more than 0.02 eV. A lower form may still have been missed. Zero-point motion and the entropy of vibrations are left out."]}, "run_times": {"this_property": ["Choice of a supercell: 3 s on 16 vCPUs (AMD EPYC).", "r²SCAN single point (8 atoms, 1,728 k-points): 33 s on 4 vCPUs (Intel Xeon 6975P-C).", "r²SCAN single point, 8 runs: from 13 s (8 atoms, 1,728 k-points) to 4.8 min (64 atoms, 6×6×6 k-mesh) on 16 vCPUs (AMD EPYC), summing to 18 min.", "r²SCAN relaxation in a fixed cell, 9 runs (64 atoms, 3×3×3 k-mesh): from 63 s (4 steps) to 2.3 min (5 steps) on 16 vCPUs (AMD EPYC), summing to 14 min.", "Together these used 8.6 vCPU-hours.", "Its runs, timed or not, include those on the perfect crystal, but not any shared ones behind its elements' energies and its competing phases."]}}